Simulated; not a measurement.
{"property": "migration barrier of a dopant or an impurity", "host": "GeO2", "host_structure": "rutile", "guest": "Mo", "defect": "interstitial Mo", "charge": 2, "unpaired_electrons": 2, "choice_of_charge": "A rough first look in r²SCAN tried the charges +6, +5, +4, +3 and +2. This one was taken as the lowest of those over part of the gap. It needn't be the stable one at a given Fermi level.", "definition": "The highest point of the lowest path that was found on which the guest can travel without end in at least one direction, counted from the defect's lowest form (a form is a relaxed local minimum), at a fixed charge and spin. As for diffusion in equilibrium, the path needn't pass through that form, though a guest that starts there has to get out of it first. The guest may take a host atom's site while that atom stays beside it (within 3.3 Å for the lowest form, unless the path has a lower one, and about 4.7 Å on the way, or 0.3 Å more in the larger cell). It leaves out the energy to form the defect, and any trapping at others.", "method": "Plane-wave PAW DFT in our DFT code, on the host's r²SCAN lattice, with the supercell fixed and all atoms free. Forms were relaxed from many starts and joined by climbing-image elastic bands, in r²SCAN at 420 eV, in 96 sites with one mean-value k-point. The search then went on from its low forms and hops in 288 sites with one mean-value k-point. In all it took 86 relaxations and 65 bands in r²SCAN. r²SCAN's barrier is from single points on the deciding structures, at 520 eV with 2×2×2 k-points. HSE06's adds to each of those the change from r²SCAN to HSE06 in the 96-site cell, where both relaxed the forms and the bands. HSE06 had no search of its own. The number of unpaired electrons was held, and a path on which it changes could be lower. A charged cell has a uniform background, and no correction, which would nearly cancel in a barrier. There is no zero-point, thermal, spin–orbit or added dispersion term.", "known_errors": "Against measured barriers of interstitials, r²SCAN missed 13 in covalent semiconductors, mostly silicon, by 0.11 eV on average (at worst 0.75 too low); 5 of H, Li and He in TiO₂, SnO₂ and In₂O₃ by 0.42 eV on average (at worst 1.15 too low); and 10 loosely measured ones, most in nitrides, by 0.43 eV on average (at worst 1.15 too low). HSE06 did about as well. None was of a halogen or in HfO₂, ZrO₂ or Al₂O₃, and a measured barrier can include trapping or be along a harder direction. The search can miss a lower form or path. A second one, with other random starts and twice the effort, moved 3 of 97 barriers by over 0.1 eV. VASP, on the same structures, came within 0.02 eV of 18 r²SCAN barriers of closed-shell defects in hosts with a gap, on average, and 0.11 at worst.", "migration_barrier_eV": {"r2SCAN": 1.86, "HSE06": 1.95}, "r2SCAN_barrier_is_for_travel": "along [0 0 1]", "directions": {"about": "These are r²SCAN's as relaxed, and those by extent count from form A. Directions and planes are in the conventional cell, and stand for their equivalents, which together may span more dimensions than one path does. All but the lowest had a lighter search, and so are upper bounds.", "r2SCAN_barriers_by_extent_of_travel_eV": {"along [0 0 1]": 1.86, "in all three dimensions": 2.32}, "if_it_never_rests_on_a_host_site": {"r2SCAN_barrier_eV": 1.84, "from_a_form_whose_r2SCAN_energy_is_eV": 0.02, "which_is": "Mo between the sites. Nearest to the guest are 6 O at 1.96 to 2.21 Å and 1 Ge at 2.36 Å."}}, "path": {"about": "Structures and energies here are r²SCAN's as relaxed, before the final single points, and energies count from form A. A letter stands for all of a form's copies by symmetry, and a hop may be taken either way. Up to five of the lowest forms are listed, with those on the path. Other atoms than those named may lie well off their sites.", "forms": {"A": {"r2SCAN_energy_eV": 0.0, "is": "Mo on a site of Ge, with a displaced Ge atom 3.1 Å from it. Nearest to the guest are 6 O at 1.97 to 1.99 Å."}, "B": {"r2SCAN_energy_eV": 0.02, "is": "Mo between the sites. Nearest to the guest are 6 O at 1.96 to 2.21 Å and 1 Ge at 2.36 Å."}, "C": {"r2SCAN_energy_eV": 1.02, "is": "Mo on a site of Ge, with a displaced Ge atom 2.3 Å from it. Nearest to the guest are 6 O at 1.98 to 2.20 Å and 1 Ge at 2.31 Å."}, "D": {"r2SCAN_energy_eV": 1.25, "is": "Mo between the sites. Nearest to the guest are 6 O at 1.96 to 2.26 Å and 1 Ge at 2.45 Å."}, "E": {"r2SCAN_energy_eV": 1.38, "is": "Mo on a site of Ge, with a displaced Ge atom 2.4 Å from it. Nearest to the guest are 6 O at 2.01 to 2.17 Å and 1 Ge at 2.42 Å."}}, "hops": [{"hop": 1, "between": ["B", "D"], "largest_moves": "Mo by 1.2 Å", "r2SCAN_energies_along_it_eV": [0.02, 0.57, 1.86, 1.46, 1.25], "is_the_highest": true, "its_moments_or_occupations_change_on_the_way": true}, {"hop": 2, "between": ["D", "B"], "largest_moves": "O by 0.6 Å, O by 0.5 Å and Mo by 0.5 Å", "r2SCAN_energies_along_it_eV": [1.25, 1.62, 0.8, 0.2, 0.02]}], "a_sequence_of_hops_that_repeats": [1, 2], "at_the_highest_saddle": "Nearest to the guest are 5 O at 1.92 to 2.30 Å and 1 Ge at 2.37 Å.", "r2SCAN_top_of_the_lowest_path_found_that_passes_through_A_as_relaxed_eV": 2.32}, "r2SCAN_as_relaxed_by_sites_in_the_supercell_eV": {"96": 1.81, "288": 1.86, "96, for the larger cell's form and saddle": 1.8}, "structures": {"about": "The cells are the host's r²SCAN ones. The atoms are those within 4.5 Å of the guest, in Å from it, as r²SCAN relaxed them. The saddle needn't lie beside the lowest form.", "space_group": "P4_2/mnm (136)", "conventional_cell_ang": [[4.41, 0.0, 0.0], [0.0, 4.41, 0.0], [0.0, 0.0, 2.87]], "supercell_ang": [[8.821, 8.821, 8.609], [8.821, -8.821, -8.609], [-8.821, 8.821, -8.609]], "lowest_form": ["Mo 0.00 0.00 0.00", "O -0.90 -0.90 -1.50", "O 0.90 0.90 -1.50", "O 1.40 -1.41 0.06", "O -1.40 1.41 0.06", "O 1.03 1.04 1.34", "O -1.03 -1.04 1.35", "Ge 0.00 0.00 -2.88", "Ge -0.25 -1.10 2.94", "Ge 0.25 1.10 2.94", "O 1.35 -1.35 -2.82", "O -1.35 1.35 -2.82", "O -1.42 -3.12 0.01", "O 1.42 3.13 0.01", "O -3.15 -1.39 -0.01", "O 3.15 1.39 -0.01", "Ge 2.22 -2.22 -1.40", "Ge -2.22 2.22 -1.40", "Ge 2.23 2.24 -1.43", "Ge -2.23 -2.24 -1.43", "Ge -2.38 -2.27 1.41", "Ge 2.38 2.27 1.41", "Ge -2.34 2.32 1.46", "Ge 2.34 -2.32 1.46", "O 1.47 -1.54 2.91", "O -1.47 1.54 2.91", "O 0.84 -3.55 -1.38", "O -0.84 3.55 -1.38", "O -3.55 0.85 -1.39", "O 3.55 -0.85 -1.39", "O 3.56 -0.86 1.48", "O -3.56 0.86 1.48", "O -0.87 3.56 1.48", "O 0.87 -3.56 1.48", "O 1.22 2.88 2.96", "O -1.22 -2.88 2.96", "O 3.11 -3.11 0.01", "O -3.11 3.11 0.01", "O -1.36 -3.08 -2.85", "O 1.37 3.09 -2.85", "O -3.09 -1.37 -2.85", "O 3.09 1.37 -2.85", "Ge -0.02 -4.42 0.04", "Ge 0.02 4.42 0.04", "Ge 4.44 -0.01 0.03", "Ge -4.44 0.01 0.03", "O -0.86 -0.86 -4.28", "O 0.86 0.86 -4.29", "O 3.09 1.38 2.94", "O -3.09 -1.38 2.94"], "highest_saddle": ["Mo 0.00 0.00 0.00", "O -1.07 1.29 0.94", "O -0.42 -1.73 -0.75", "O 1.21 1.46 -0.70", "O 1.84 -0.87 0.60", "O -0.43 -1.25 1.88", "Ge -2.23 0.02 -0.78", "O -0.89 0.94 -2.24", "Ge 0.44 -2.60 0.65", "Ge 0.40 2.59 0.76", "O 1.26 1.45 2.07", "O 1.73 -0.80 -2.12", "Ge -1.93 0.11 2.18", "Ge 2.83 -0.02 -0.78", "O -2.83 -0.78 0.78", "Ge 0.38 2.32 -2.22", "Ge 0.46 -2.32 -2.24", "O -0.46 3.20 -0.75", "Ge 2.65 0.06 2.10", "O 1.37 -3.18 -0.79", "O -2.72 -0.84 -2.26", "O -3.26 1.47 -0.76", "O 3.49 0.91 0.66", "O -0.95 0.90 3.56", "O -0.98 -3.67 0.69", "O -0.43 -1.35 -3.59", "O 1.29 -3.06 2.13", "O 1.73 -0.79 3.49", "O -0.39 3.29 2.22", "Ge -1.74 0.06 -3.63", "O 1.28 1.42 -3.62", "Ge 0.39 -2.13 3.51", "O -3.24 1.42 2.13", "O 1.82 3.68 0.68", "O 3.47 0.91 -2.19", "Ge 0.42 2.25 3.56", "O 4.03 -1.37 -0.77", "O -0.93 -3.61 -2.21", "O -3.14 -3.02 -0.75", "Ge 2.58 0.04 -3.62"]}, "warnings_in_any_run_including_those_set_aside": {"cutoff_below_recommended": "The cutoff of 420 eV is below the recommended 500 eV.", "changed_orbitals": "An atom's p, d or f electrons moved to other orbitals or atoms between two SCF runs.", "changed_spin": "The magnetic moment of an atom or the cell changed by 0.2 Bohr magnetons between two SCF runs.", "neb_electronic_states": "The barrier may be based on energies from two different electronic states.", "neb_end_point": "The last end point is at least 1.099 eV higher than another geometry on the same side of the energy maximum, so the barrier from this end point is underestimated."}, "run_times": ["a first look at one charge, with several r²SCAN relaxations side by side, in our DFT code (97 atoms): 366 s on 16 vCPUs (AMD EPYC).", "a stretch of the search, which is many r²SCAN relaxations and elastic bands, in our DFT code, 3 runs (97 atoms): 5,063 to 6,470 s each on 16 vCPUs (AMD EPYC).", "r²SCAN single point, in our DFT code, 4 runs (97 atoms): 15 to 24 s each on 16 vCPUs (AMD EPYC).", "a stretch of the search, which is many r²SCAN relaxations and elastic bands, in our DFT code, 2 runs (289 atoms): 3,425 to 7,037 s each on 32 vCPUs (AMD EPYC).", "r²SCAN single point, at the higher cutoff and on the finer mesh, in our DFT code, 3 runs (289 atoms): 697 to 796 s each on 16 vCPUs (AMD EPYC).", "relaxations in r²SCAN and then in HSE06, in our DFT code, 2 runs (97 atoms): 226 to 290 s each on 16 vCPUs (AMD EPYC).", "elastic bands in r²SCAN and then in HSE06, with their ends' relaxations, in our DFT code (97 atoms): 844 s on 16 vCPUs (AMD EPYC).", "HSE06 single point, in our DFT code (97 atoms): 157 s on 16 vCPUs (AMD EPYC)."]}